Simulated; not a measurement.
{"formula": "SrPd3Tl2", "space_group": "P6/mmm", "property": "relaxed structure and formation energy", "method": {"name": "r²SCAN", "program": "our DFT code", "known_error": "On alloys and other crystals with few anions or none in our tests, it missed measured formation enthalpies by 0.05 eV per atom and volumes by 1.5% on average. Its competing phases and elements may have used any of our builds. Put on one zero, their energies agreed within 0.13 meV per atom in nine of ten, but about one magnetic run in fifty ended in another state."}, "notes": ["A learned potential took the relaxation's first steps, and DFT finished it. No distortion of lower symmetry was looked for, except any that an order of spins or orbitals brings, so the crystal may be unstable against one.", "The values with spin–orbit coupling rest on a further run, with no atom moved. All the others leave it out. In our tests on six compounds, our DFT code and VASP differed by 0.01 eV per atom on average in the coupling's effect on the formation energy.", "The hull is built from a list of measured and predicted phases of these elements, in the same method. Most of those were relaxed by a learned potential and then loosely by DFT, which in a few left the potential's cell as it was.", "In our tests the cohesive energies of 22 transition metals missed by 0.4 eV per atom on average, and a compound carries its elements' errors in proportion.", "Without spin–orbit coupling, which lowers free atoms of Tl, Pb, Bi and Po, the cohesive energy is too high.", "The states at the Fermi level are averaged over about 0.1 eV.", "The formation energy is relative to fcc Sr (ferromagnetic in r²SCAN, unlike the real metal; the moments lower that metal by about 8 meV per Sr atom), fcc Pd (ferromagnetic in r²SCAN, unlike the real metal; the moments lower that metal by about 10 meV per Pd atom) and hcp Tl."], "values": {"formation_energy_eV_per_atom": -0.461, "energy_above_hull_meV_per_atom": 23, "cohesive_energy_eV_per_atom": 3.51, "band_gap_eV": 0.0, "states_at_fermi_level_per_eV_per_atom": 0.24, "unenhanced_sommerfeld_coefficient_mJ_per_K2_per_mol_of_atoms": 0.56, "density_g_per_cm3": 10.3, "volume_Å3_per_atom": 21.91, "magnetic_order": "none", "formation_energy_with_spin_orbit_eV_per_atom": -0.483, "band_gap_with_spin_orbit_eV": 0.0, "states_at_fermi_level_with_spin_orbit_per_eV_per_atom": 0.23, "dimensions_of_bonding": 3, "is_polar": false, "nearest_neighbours_Å": {"Pd–Tl": 2.77, "Sr–Tl": 3.4}, "neighbours": {"Sr": "6 Tl at 3.40 Å, 12 Pd at 3.67 Å and 2 Sr at 4.37 Å", "Pd": "4 Tl at 2.77 Å, 4 Pd at 2.95 Å and 4 Sr at 3.67 Å [icosahedron]", "Tl": "6 Pd at 2.77 Å, 3 Tl at 3.40 Å and 3 Sr at 3.40 Å"}, "lowest_mixture_of_other_formulas": [{"formula": "Sr3Pd6Tl5", "space_group": "Immm", "share_of_atoms": 0.648, "formation_energy_eV_per_atom": -0.507, "structure_is_from": "Alexandria"}, {"formula": "Pd3Tl2", "space_group": "P6_3/mmc", "share_of_atoms": 0.185, "formation_energy_eV_per_atom": -0.272, "structure_is_by_analogy": true}, {"formula": "SrPd4Tl", "space_group": "Cmmm", "share_of_atoms": 0.167, "formation_energy_eV_per_atom": -0.497, "structure_is_from": "our own calculations"}], "energy_above_that_mixture_meV_per_atom": 1}, "structure": {"cell": {"a": 5.895, "c": 4.367}, "sites": [["Sr", "1a", 0, 0, 0], ["Pd", "3g", 0.5, 0, 0.5], ["Tl", "2c", "1/3", "2/3", 0]], "relaxed_in": "r²SCAN", "before_relaxation": {"source": "a calculated one from the Alexandria database", "space_group": "P6/mmm", "cell": {"a": 5.927, "c": 4.443}, "sites": [["Sr", "1a", 0, 0, 0], ["Pd", "3g", 0.5, 0, 0.5], ["Tl", "2c", "1/3", "2/3", 0]]}}, "notes_on_the_results": {"notes": ["The crystal lies 23 meV per atom above another structure of this formula, one from our own calculations in space group P6mm. That structure has a formation energy of −0.484 eV per atom and 22.0 Å³ per atom, and is listed with 6 atoms in its primitive cell. On its own mesh of k-points, that structure's gap is zero in r²SCAN.", "The relaxed crystal is itself among the listed phases, one from Alexandria.", "No lower state came from starting with parallel spins."]}, "run_times": {"relaxation_and_ground_state": ["The learned potential PET-MAD, first guess at the structure, which DFT may not use (6 atoms): 12 s on 4 vCPUs (Intel Xeon).", "Our DFT code, r²SCAN single point, 5 runs (6 atoms): from 9 s (288 k-points, spin-polarised, light settings) to 14 s (96 k-points, spin-polarised) on 4 vCPUs (Intel Xeon), summing to 59 s.", "Our DFT code, r²SCAN relaxation (6 atoms, 441 k-points, 5 steps): 12 s on 4 vCPUs (Intel Xeon).", "Our DFT code, r²SCAN relaxation (6 atoms, 891 k-points, 4 steps): 7 s on 16 vCPUs (Intel Xeon).", "Our DFT code, r²SCAN single point with band energies (6 atoms, 441 k-points, bands at 152 k-points): 12 s on 4 vCPUs (Intel Xeon).", "Our DFT code, r²SCAN single point with density of states (6 atoms, 175 k-points, 1,400-point k-mesh for the density of states): 9 s on 4 vCPUs (Intel Xeon).", "Our DFT code, r²SCAN+SOC single point with density of states (6 atoms, 175 k-points, 1,400-point k-mesh for the density of states): 18 s on 16 vCPUs (Intel Xeon).", "Together these used 14 vCPU-minutes."]}}